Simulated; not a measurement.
{"formula": "Ru", "space_group": "P6_3/mmc", "property": "sound speeds, the Debye temperature, and rough estimates of the thermal conductivity", "method": {"name": "Christoffel's equation for sound, starting from the crystal as relaxed in RPBE", "program": "dft", "run_in": "RPBE", "by_quantity": ["Debye temperature, longitudinal speed of sound, transverse speed of sound: RPBE, from the elastic constants"], "in_general": "The elastic constants, from strained cells in the ground state's own method, give the speeds and the Debye temperature. Cahill's model gives the conductivity of a glass, and Slack's formula a rough one for the crystal, with no scattering calculated and the anharmonicity guessed from Poisson's ratio. In our test on 51 measured crystals, with r²SCAN's elastic constants, Slack's was typically off by a factor of 2.6, either way. The ground state's own program gives the stresses. Our own scripts fit the elastic constants to them, and apply the published formulas."}, "structure": {"cell": {"a": 2.735, "c": 4.311}, "sites": [["Ru", "2c", "1/3", "2/3", 0.25]], "relaxed_in": "RPBE", "starting_structure": "a measured one from the Crystallography Open Database"}, "values": {"longitudinal_sound_speed_of_a_polycrystal_in_km/s": 6.75, "shear_sound_speed_of_a_polycrystal_in_km/s": 3.95, "Debye_mean_of_the_sound_speeds_in_km/s": 4.38, "highest_sound_speed_in_any_direction_in_km/s": 7.13, "lowest_sound_speed_in_any_direction_in_km/s": 3.85, "acoustic_impedance_of_a_polycrystal_in_MRayl": 81.1, "Debye_temperature_from_the_elastic_constants_in_K": 541, "least_lattice_thermal_conductivity_at_300_K_by_Cahill's_model_in_W/(m_K)": 1.16, "lattice_thermal_conductivity_at_300_K_by_Slack's_formula_in_W/(m_K)": null}, "notes_on_the_results": {"notes": ["Sound, from the elastic constants by the DFT code's RPBE: in a polycrystal 6.75 km/s lengthwise and 3.95 in shear, from a bulk modulus of 297 GPa, a shear modulus of 188 GPa and a density of 12.02 g/cm³. Its acoustic impedance is 81.1 MRayl.", "The three waves' speeds in km/s are 6.71, 3.92 and 3.85 along a; 7.13, 3.85 and 3.85 along c. Over all directions they range from 3.85 to 7.13.", "Debye temperature: 541 K, from a mean speed of 4.38 km/s, which is over the single crystal's directions and weights the slowest waves most.", "Cahill's model gives 1.16 W/(m K) at 300 K for the conductivity that its lattice would have as a glass, which is roughly the least that it could have.", "In RPBE it is a metal, whose electrons carry and scatter heat, so Slack's estimate is left out."]}, "run_times": {"this_calculation": ["RPBE relaxation in a fixed cell for the elastic constants, 2 runs (2 atoms, 17,100 k-points, 1 step): 6 to 7 s each on 4 vCPUs (Intel Xeon).", "RPBE relaxation in a fixed cell for the elastic constants, 2 runs (2 atoms, 17,100 k-points, 3 steps): 20 to 24 s each on 16 vCPUs (AMD EPYC).", "Together these used 13 vCPU-minutes."]}}